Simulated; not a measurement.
{"formula": "La2SnS5", "space_group": "Pbam", "property": "point defect", "of": {"defect": "S on Sn's site"}, "method": {"name": "HSE06 supercell at one k-point, with the atoms held where r²SCAN left them after a search in PBEsol, and corrected for its size", "program": "VASP 6.6.1, with our DFT code for the band gap and the permittivities, and pydefect 0.10.1 for the correction", "known_error": "This sort of defect wasn't checked systematically, but donors' levels deeper than 0.1 eV were 0.3 eV from measured ones on average, and anion vacancies' 0.5 eV."}, "notes": ["VASP then ran HSE06 on one of the defect's structures and on the perfect cell, with the atoms held. Those are the states that were stable in r²SCAN or might become so, and the hybrid hasn't tested any other charge. The valence-band top is the perfect cell's highest level, moved by r²SCAN's step from its k-point to the true top, and the gap of 0.6 eV is HSE06's by our DFT code. These values leave out spin–orbit coupling, which hardly changes the ground state's gap.", "Only the nearest neighbours are listed, so longer bonds may be left out."], "caution": "Some of these results are doubtful; see the notes after them.", "values": {"host_band_gap_eV": 0.59, "stable_charges": [0], "further_charges_may_be_stable": true, "transition_levels": []}, "structure": {"cell": {"a": 7.978, "b": 11.352, "c": 4.024}, "sites": [["La", "4g", 0.0742, 0.3312, 0], ["Sn", "2b", 0, 0, 0.5], ["S", "2d", 0, 0.5, 0.5], ["S", "4g", 0.1867, 0.0697, 0], ["S", "4h", 0.1431, 0.7987, 0.5]], "relaxed_in": "r²SCAN", "starting_structure": "a calculated one from the Materials Project"}, "ground_state": {"method": "r²SCAN", "program": "our DFT code", "energy_above_hull_meV_per_atom": 0, "magnetic_order": "none"}, "notes_on_the_results": {"notes": ["Charges from +2 to 0 were calculated, in a supercell of 64 atoms whose images lie 11.3 Å apart. There, at one mean-value k-point, away from Γ, VASP relaxed ten defect structures with PBEsol, and then, with r²SCAN, the best at each charge that the defect held. A relaxation stops, often at its first step in the second functional, once it is predicted to gain under 4 meV more in the first or 8 meV in the second, and that gain is counted. One that runs out of steps may have up to 50 meV left. The size correction (after Kumagai and Oba) uses a static permittivity of 22 to 27 by axis, from our DFT code's perturbation theory with r²SCAN. That functional gives this crystal a direct gap of only 0.31 eV, so the permittivity is a rough one, from a coarse k-mesh that avoids the points of high symmetry.", "The defect is neutral at every Fermi level, with no level found in the gap. No positive state was found to be stable in the gap. No negative state was found to be stable in the gap.", "Counting from the valence-band top, the study from r²SCAN's energies, in the same gap, has no level in the gap.", "At a charge of 0, it has 4 S at 2.23 to 2.70 Å, where Sn had 6 S at 2.55 to 2.63 Å (of which 2 S are now 3.16 to 3.19 Å away), and lies 0.5 Å off the site.", "No run was made at a negative charge, since the search stops where PBEsol shows no level of the defect's own for more electrons, so such a state isn't ruled out.", "The remaining notes are on the crystal's structure and ground state.", "In r²SCAN, a gap as narrow as this crystal's is often half the real one, or less."]}, "run_times": {"this_property": ["Our DFT code, r²SCAN single point (16 atoms, 24 k-points): 13 s on 4 vCPUs (AMD EPYC).", "Our DFT code, HSE06 single point with band energies, 2 runs (16 atoms, 48 k-points): 2.0 min (bands at 1 k-point) and 2.6 min (bands at 4 k-points) on 32 vCPUs (AMD EPYC).", "Our DFT code, r²SCAN single point with band energies (16 atoms, 72 k-points, bands at 4 k-points): 24 s on 4 vCPUs (AMD EPYC).", "Our DFT code, r²SCAN DFPT permittivity and Born charges with their ground state (16 atoms, 30 k-points): 2.5 min on 16 vCPUs (AMD EPYC).", "Our DFT code, r²SCAN DFPT Γ-point phonons with their ground state (16 atoms, 30 k-points): 21 min on 16 vCPUs (AMD EPYC).", "pydefect, finite-size charge corrections, 5 runs: 2 to 3 s each on 4 vCPUs (AMD EPYC), summing to 13 s.", "Its runs, timed or not, include those on the perfect crystal, and the semilocal search for the defect's structures."]}}